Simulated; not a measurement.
{"formula": "KCrS2", "space_group": "R-3m", "property": "magnetocrystalline anisotropy and orbital moments", "method": {"name": "r²SCAN with spin–orbit coupling, in the projected form, by second variation", "program": "dft", "known_error": "On insulators with first-row d³ or high-spin d⁵ ions in our tests, it missed the measured anisotropy by up to 0.35 meV per magnetic atom. On eight of those in the DFT code, second variation missed by up to 0.13 meV, which was half of that crystal's measured value, and gave the wrong sign for one with a tiny anisotropy. r²SCAN has no unique form for spins that can tilt. On 60 random magnets with small cells, in the DFT code but with older PAW data and coarser k-meshes, the spin–orbit part in its multicollinear form, which we trust less, differed from the projected form's by a median of 21%, and had the other sign for 6. In the projected form, second variation came within 10% of self-consistent runs for 56 of the 58 of those that had both."}, "notes": ["These values belong to the calculated collinear order, which may well not be the real one, and another order would have others.", "The anisotropy is for 0 K, and includes the dipolar energy. We haven't tested the orbital moments against measurements.", "The remaining notes are on the crystal's structure and ground state.", "r²SCAN can choose the wrong magnetic order, or give one to a crystal that really has none."], "caution": "Some of these results are doubtful; see the notes after them.", "values": {"anisotropy_constant_MJ_per_m3": -0.042, "anisotropy_energy_meV_per_magnetic_atom": -0.021, "easy_plane_at_right_angles_to": "c", "direction_is_clear_of_the_known_error": false, "spin_magnetisation_T": 0.43, "orbital_moments_μB": {"spins along c": {"Cr": -0.017}, "spins along a": {"Cr": -0.017}}}, "structure": {"cell": {"a": 3.649, "c": 21.251}, "sites": [["K", "3a", 0, 0, 0], ["Cr", "3b", 0, 0, 0.5], ["S", "6c", 0, 0, 0.2261]], "relaxed_in": "r²SCAN", "starting_structure": "a measured one from the Crystallography Open Database"}, "ground_state": {"method": "r²SCAN", "program": "dft", "energy_above_hull_meV_per_atom": 0, "magnetic_order": "ferromagnetic", "kind_of_order_is_decided_in_this_method": false}, "notes_on_the_results": {"notes": ["Spin–orbit coupling is added to the collinear state by second variation. In r²SCAN the spin moments within atomic spheres are Cr 2.84, S −0.07 μB. Without spin–orbit coupling, and on a rough k-mesh, the gap is about 1.9 eV.", "The spins come out lying in the plane at right angles to c. Along c they cost 0.0214 meV per magnetic atom more, so K = −0.042 MJ/m³. K is less than semilocal functionals usually miss by in an insulator, so which direction is easier isn't settled.", "In meV per magnetic atom, the energy along a less that along c is made of +0.025 from spin–orbit coupling in second variation and −0.046 from the dipolar fields between the atoms (without a sample's shape). Half the change in each element's spin–orbit energy is K −0.001, Cr +0.024, S +0.001. That splits what two elements cause together equally between them, and would add up to the first part if second order were exact.", "Orbital moments are means over a site's atoms, projected on orthogonalised (Löwdin) atomic orbitals, in second variation, and positive where parallel to the atom's spin.", "The anisotropy field 2|K|/M would be 0.247 T, but no field, magnetic hardness or energy product is given as a value, since K's sign isn't settled.", "The dipolar part is summed over the spin density of the run without spin–orbit coupling. It leaves out each atom's field on itself, taking an atom to be all the points that lie nearest to it. With touching spheres as the atoms, it would be −0.043 meV per magnetic atom, in place of −0.046.", "In its projected form, r²SCAN sees the spin density only along the direction that is being tested, so a tilt of the spins away from that direction has no exchange field.", "The finest k-mesh has 1,024 points, with a smearing of 0.05 eV. The directions are compared by their free energies at that smearing. The PAW data and the cutoff, of 528 eV, are the defaults of the DFT code.", "The remaining notes are on the crystal's structure and ground state.", "The magnetic order is undecided, since the lowest states are too close to rank with confidence.", "The gap depends on the order: in r²SCAN and on the same k-points, another state, with opposed spins and no net moment, has a gap that is 0.19 eV wider.", "Without a U, the gap in r²SCAN of a compound with moments on an open d shell can be several times too narrow."]}, "run_times": {"this_property": ["r²SCAN single point (4 atoms, 128 k-points, spin-polarised): 23 s on 4 vCPUs (Intel Xeon).", "NumPy and SciPy, dipolar sum over the spin density: 4 s on 4 vCPUs (Intel Xeon).", "r²SCAN single point with force-theorem magnetic anisotropy, continued from the converged state, 2 runs (4 atoms, 128 k-points, spin-polarised): 32 s and 48 s (1,024-point k-mesh for the non-self-consistent bands) on 4 vCPUs (Intel Xeon).", "Together these used 7.1 vCPU-minutes."]}}